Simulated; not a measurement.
{"formula": "FeP3O9", "space_group": "P-1", "property": "refractive index and optical absorption", "method": {"name": "r²SCAN+U by independent particles, moved to HSE06's gap, without excitons, local fields, phonons or spin–orbit coupling", "program": "dft", "known_error": "We have no test on magnets, and in our tests on 54 other crystals with direct gaps over 1.2 eV, it missed the refractive index measured below the gap by 3% on average."}, "notes": ["In a magnet one shift for all transitions is crude, and those within an ion's own shell, which colour many such crystals, are missing.", "The onsets share the error of HSE06's gap. In our tests on 44 magnetic insulators of 3d metals, HSE06 missed the measured gap, mostly an edge of absorption, by 0.7 eV on average, and was usually too wide.", "The remaining notes are on the crystal's structure and ground state.", "In our tests on oxides, the gap in r²SCAN with a U missed measured ones by 0.5 eV on average, and was about as often too wide as too narrow.", "r²SCAN+U can choose the wrong magnetic order, or give one to a crystal that really has none."], "caution": "The crystal's structure or ground state is in some doubt; see the notes after the results.", "structure": {"cell": {"a": 6.509, "b": 6.937, "c": 7.292, "alpha": 74.26, "beta": 86.77, "gamma": 90.62}, "sites": [["Fe", "2i", 0.1472, 0.0992, 0.1376], ["P", "2i", 0.1295, 0.7584, 0.5473], ["P", "2i", 0.3349, 0.4029, 0.7595], ["P", "2i", 0.3522, 0.9825, 0.7722], ["O", "2i", 0.0579, 0.2372, 0.325], ["O", "2i", 0.1096, 0.8362, 0.3377], ["O", "2i", 0.1695, 0.9373, 0.9193], ["O", "2i", 0.1767, 0.3344, 0.9258], ["O", "2i", 0.2103, 0.5407, 0.5867], ["O", "2i", 0.3093, 0.8886, 0.6033], ["O", "2i", 0.3644, 0.213, 0.6692], ["O", "2i", 0.4463, 0.0881, 0.1534], ["O", "2i", 0.4692, 0.5037, 0.2232]], "relaxed_in": "r²SCAN+U (U = 2.5 eV on Fe)", "starting_structure": "a calculated one from the Alexandria database"}, "values": {"refractive_index_at_long_wavelengths": 1.69, "electronic_permittivity": 2.86, "refractive_index_at_589_nm": 1.72, "refractive_index_at_589_nm_by_polarisation": {"at 30° from b": 1.67, "at 34° from a": 1.71, "at 48° from c": 1.8}, "birefringence_at_long_wavelengths": 0.097, "birefringence_at_589_nm": 0.125, "abbe_number": 25, "onset_of_direct_absorption_at_1_per_μm_eV": 3.5, "onset_above_band_gap_eV": 0.07, "onset_of_direct_absorption_at_10_per_μm_eV": 3.56, "direct_absorption_at_589_nm_per_μm": 0, "efficiency_of_an_ideal_solar_cell_0.5_μm_thick_by_direct_absorption_percent": 1.3}, "ground_state": {"method": "r²SCAN+U", "program": "dft", "energy_above_hull_meV_per_atom": 59, "magnetic_order": "antiferromagnetic"}, "notes_on_the_results": {"notes": ["Every transition is moved up by 1.16 eV, which makes the least direct gap 3.47 eV, as in HSE06. The band gap in HSE06 is 3.43 eV, and without phonons nothing is absorbed between the two.", "The transition across r²SCAN+U's least direct gap is forbidden or nearly so: its Kane energy 2|p|²/m is under 0.01 eV. No transition at that point up to 3.0 eV higher has a mean Kane energy of 1 eV. But absorption is strong just above that gap, so the transition across the least direct gap doesn't describe the edge.", "Some polarisation reaches 1 per μm at 3.49 eV, and at 3.82 eV all of them do, a spread of 0.34 eV. The first polarisation lies at 55° from c and the last at 36° from c, 87° apart.", "Up to 10 eV, the mean ε₂, smoothed by 0.1 eV, has peaks of 0.84 at 3.7 eV, 1.4 at 5.0 eV and 1.1 at 5.6 eV.", "The remaining notes are on the crystal's structure and ground state.", "The crystal lies 59 meV per atom above another structure of this formula, a measured one (COD 1520966) in space group Cc."]}, "run_times": {"this_property": ["HSE06 single point with band energies (52 atoms, 12 k-points, bands at 6 k-points, spin-polarised): 67 s on 32 vCPUs (AMD EPYC).", "r²SCAN+U single point with independent-particle optics (52 atoms, 72 k-points, 332 bands, k·p interpolation between the k-points, spin-polarised): 3.9 min on 16 vCPUs (AMD EPYC).", "r²SCAN+U single point with independent-particle optics (52 atoms, 72 k-points, 1 k-point for the optics, 91 empty bands, spin-polarised): 1.9 min on 16 vCPUs (AMD EPYC).", "Together these used 2.1 vCPU-hours."]}}